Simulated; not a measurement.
{"formula": "Sr3SnSe4", "space_group": "Pmm2", "property": "infrared spectrum", "method": {"name": "r²SCAN+rVV10, from the harmonic vibrations at Γ and the Born charges, with the response to a field in r²SCAN", "program": "dft", "known_error": "In our tests of r²SCAN on 200 measured infrared and Raman lines of 41 crystals, half of the frequencies were within 1.6% and nine in ten within 7%, soft ones worst, but no intensity was compared with a measurement."}, "notes": ["By symmetry, the optical modes are 2A2, seen in Raman spectra alone; and 7A1 + 5B1 + 7B2, seen in both Raman and infrared spectra.", "Only a few kinds of bond are examined in naming a mode's motion, so it may also stretch others.", "The lines are at their harmonic, transverse frequencies. Stability away from Γ wasn't calculated. Intensities are areas, averaged over directions and for a mole of the formula as it's written. A relative one has the largest as 100, and is null where symmetry forbids the line. Brackets give the direction of the field that is absorbed. Only the main shares of the kinetic energy are given.", "The values leave out spin–orbit coupling."], "caution": "Some of these results are doubtful; see the notes after them.", "structure": {"cell": {"a": 4.365, "b": 12.399, "c": 4.412}, "sites": [["Sr", "1a", 0, 0, 0], ["Sr", "2h", 0.5, 0.2528, 0.4968], ["Sn", "1b", 0, 0.5, 0.014], ["Se", "1c", 0.5, 0, 0.4998], ["Se", "1d", 0.5, 0.5, 0.4311], ["Se", "2g", 0, 0.2526, 0.9985]], "relaxed_in": "r²SCAN+rVV10", "starting_structure": "a calculated one from the Open Quantum Materials Database"}, "values": {"infrared_active_lines": 19, "strongest_line_cm-1": 64, "its_intensity_km_per_mol": 384, "total_intensity_km_per_mol": 2135, "highest_polar_longitudinal_frequency_cm-1": 200, "lines": [{"frequency_cm-1": 40, "symmetry": "A1 (∥ c)", "relative_intensity": 2, "raman_active": true, "kinetic_energy": "Se 50%, Sn 33%, Sr 17%"}, {"frequency_cm-1": 41, "symmetry": "B1 (∥ a)", "relative_intensity": 7, "raman_active": true, "kinetic_energy": "Se 58%, Sn 25%, Sr 17%"}, {"frequency_cm-1": 44, "symmetry": "B2 (∥ b)", "relative_intensity": 0, "raman_active": true, "kinetic_energy": "Sr 53%, Se 47%"}, {"frequency_cm-1": 45, "symmetry": "A2", "relative_intensity": null, "raman_active": true, "kinetic_energy": "Sr 54%, Se 46%"}, {"frequency_cm-1": 61, "symmetry": "B1 (∥ a)", "relative_intensity": 17, "raman_active": true, "kinetic_energy": "Se 54%, Sr 45%"}, {"frequency_cm-1": 62, "symmetry": "A1 (∥ c)", "relative_intensity": 0, "raman_active": true, "kinetic_energy": "Sr 52%, Se 47%"}, {"frequency_cm-1": 64, "symmetry": "B1 (∥ a)", "relative_intensity": 100, "raman_active": true, "kinetic_energy": "Sn 57%, Se 36%", "motion": "stretches Sn–Se"}, {"frequency_cm-1": 68, "symmetry": "B2 (∥ b)", "relative_intensity": 71, "raman_active": true, "kinetic_energy": "Sn 66%, Se 33%", "motion": "stretches Sn–Se"}, {"frequency_cm-1": 99, "symmetry": "B2 (∥ b)", "relative_intensity": 11, "raman_active": true, "kinetic_energy": "Se 52%, Sr 43%"}, {"frequency_cm-1": 107, "symmetry": "A1 (∥ c)", "relative_intensity": 34, "raman_active": true, "kinetic_energy": "Se 52%, Sn 30%, Sr 18%", "motion": "stretches Sn–Se"}, {"frequency_cm-1": 117, "symmetry": "A1 (∥ c)", "relative_intensity": 13, "raman_active": true, "kinetic_energy": "Se 47%, Sr 35%, Sn 19%", "motion": "stretches Sn–Se"}, {"frequency_cm-1": 124, "symmetry": "B2 (∥ b)", "relative_intensity": 48, "raman_active": true, "kinetic_energy": "Sr 61%, Se 39%"}, {"frequency_cm-1": 147, "symmetry": "B1 (∥ a)", "relative_intensity": 88, "raman_active": true, "kinetic_energy": "Se 54%, Sr 46%"}, {"frequency_cm-1": 148, "symmetry": "A1 (∥ c)", "relative_intensity": 93, "raman_active": true, "kinetic_energy": "Se 54%, Sr 46%"}, {"frequency_cm-1": 149, "symmetry": "A2", "relative_intensity": null, "raman_active": true, "kinetic_energy": "Se 54%, Sr 46%"}, {"frequency_cm-1": 149, "symmetry": "B2 (∥ b)", "relative_intensity": 3, "raman_active": true, "kinetic_energy": "Se 55%, Sr 45%"}, {"frequency_cm-1": 150, "symmetry": "B2 (∥ b)", "relative_intensity": 35, "raman_active": true, "kinetic_energy": "Se 63%, Sr 33%"}, {"frequency_cm-1": 150, "symmetry": "B1 (∥ a)", "relative_intensity": 11, "raman_active": true, "kinetic_energy": "Se 54%, Sr 46%"}, {"frequency_cm-1": 151, "symmetry": "A1 (∥ c)", "relative_intensity": 9, "raman_active": true, "kinetic_energy": "Se 54%, Sr 46%"}, {"frequency_cm-1": 158, "symmetry": "A1 (∥ c)", "relative_intensity": 0, "raman_active": true, "kinetic_energy": "Se 52%, Sr 48%"}, {"frequency_cm-1": 169, "symmetry": "B2 (∥ b)", "relative_intensity": 13, "raman_active": true, "kinetic_energy": "Se 66%, Sr 27%"}]}, "ground_state": {"method": "r²SCAN+rVV10", "program": "dft", "energy_above_hull_meV_per_atom": 20, "magnetic_order": "none"}, "notes_on_the_results": {"notes": ["The second strongest line, at 148 cm⁻¹, is 93% as strong as the strongest, so a small error could make them change places.", "The Born charges, as means over directions and each element's atoms, are 2.36 for Sr, 3.78 for Sn and −2.72 for Se. A line's dipole needn't follow from the mean Born charges, since their principal values run from 2.99 to 4.80 for Sn and from −5.03 to −1.61 for Se.", "The remaining notes are on the crystal's structure and ground state.", "At its size, the gap in r²SCAN+rVV10 is typically 20 to 40% too narrow, by our tests, and can be under half the real one."]}, "run_times": {"this_property": ["r²SCAN+rVV10 finite-difference Γ-point phonons with their ground state (8 atoms, 100 k-points): 75 s on 16 vCPUs (AMD EPYC).", "r²SCAN DFPT permittivity and Born charges with their ground state (8 atoms, 100 k-points, 243-point k-mesh for the density and further k-points of its own for the field's response): 90 s on 16 vCPUs (AMD EPYC).", "Together these used 44 vCPU-minutes."]}}